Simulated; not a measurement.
{"formula": "BP", "space_group": "F-43m", "property": "a first look at the mean thermal expansion and, from orthorhombic up, each axis's", "method": {"name": "quasi-harmonic phonons in a learned potential, starting from the crystal as relaxed in r²SCAN", "program": "the learned potential PET-MAD", "settings": {"potential": "PET-MAD"}, "run_in": "PET-MAD", "by_quantity": ["bulk modulus: PET-MAD, Reuss's bound at 300 K, on a structure that the potential relaxed and DFT didn't", "Grüneisen parameter, linear thermal expansion: PET-MAD, quasi-harmonic to first order, on a structure that the potential relaxed and DFT didn't, at 300 K", "heat capacity: PET-MAD, quasi-harmonic to first order, at constant pressure, on a structure that the potential relaxed and DFT didn't, at 300 K", "mean linear thermal expansion: PET-MAD, quasi-harmonic to first order, on a structure that the potential relaxed and DFT didn't"], "in_general": "The potential, not DFT, relaxes the crystal, whose phonons are calculated with it pulled and pushed. Grüneisen's relation gives the expansion, at the volume of 0 K. A potential's phonons can change erratically with strain. Which axis expands most is often wrong. The potential gives the forces and stresses. Our own scripts relax the crystal and take its compliance and force constants by finite differences, phonopy interpolates those, and the scripts sum over the modes.", "caveats": ["This first-order formula was chosen here over the full quasi-harmonic one because it matched measured expansions better, and this crystal may have been among those compared."]}, "structure": {"cell": {"a": 4.537}, "sites": [["B", "4a", 0, 0, 0], ["P", "4c", 0.25, 0.25, 0.25]], "relaxed_in": "r²SCAN", "starting_structure": "a measured one from the Crystallography Open Database"}, "values": {"mean_linear_thermal_expansion_at_300_K_by_a_learned_potential_in_10⁻⁶/K": 2.9, "mean_linear_thermal_expansion_from_300_to_1000_K_by_a_learned_potential_in_10⁻⁶/K": 4.9, "mean_Grüneisen_parameter_at_300_K_by_a_learned_potential": 0.7, "thermal_pressure_coefficient_at_300_K_by_a_learned_potential_in_MPa/K": 1.46, "Reuss_bulk_modulus_at_300_K_by_a_learned_potential_in_GPa": "164.9 (and 169.7 at 0 K without vibrations)", "heat_capacity_at_constant_pressure_at_300_K_by_a_learned_potential_in_J/(K·mol_of_atoms)": 14.8, "thermal_expansion_along_a_at_300_K_by_a_learned_potential_in_10⁻⁶/K": 2.9, "thermal_expansion_along_b_at_300_K_by_a_learned_potential_in_10⁻⁶/K": 2.9, "thermal_expansion_along_c_at_300_K_by_a_learned_potential_in_10⁻⁶/K": 2.9}, "notes_on_the_results": {"notes": ["Thermal expansion, quasi-harmonic to first order, in the learned potential PET-MAD, which learned r²SCAN. The potential itself relaxed the crystal, to 11.70 Å³ per atom, and every value here is for that structure, which DFT didn't relax. The phonons are on a dense mesh, with the crystal pulled and pushed a little. It leaves out electrons, spins, defects, melting and other changes of phase, and any anharmonicity beyond the modes' shift with strain.", "At 300 K the mean linear coefficient is 2.9 × 10⁻⁶/K. The mean coefficient is 0.3 at 100 K, 1.5 at 200 K, 4.0 at 400 K, 4.6 at 500 K, 5.3 at 700 K, 5.7 at 1000 K and 5.9 at 1300 K, and averages 4.9 from 300 to 1000 K. The modes and the stiffness are kept as at 0 K, so a real crystal's coefficient usually rises further when hot.", "At 300 K the coefficient is the mean Grüneisen parameter, 0.70, times the heat capacity, 2.08 J/(K cm³), over three times the bulk modulus, 165.3 GPa by Reuss's bound, all at the volume that zero-point motion gives at 0 K. The first two multiply to the thermal pressure coefficient, by which the pressure rises at fixed volume: 1.46 MPa/K.", "The lowest third of the modes, at 284 cm⁻¹ on average and with 80% of their kinetic energy on P, have a Grüneisen parameter of 0.27, and add 0.5 × 10⁻⁶/K to the mean coefficient. For the middle third (572 cm⁻¹, 53% on P) those are 1.00 and 1.3, and for the highest (760 cm⁻¹, 82% on B) 1.27 and 1.1.", "Zero-point motion changes the static crystal's volume by +0.85%, and warming to 300 K by a further +0.09%. That takes the bulk modulus from the static crystal's 169.7 GPa to 164.9. The heat capacity at 300 K is 14.8 J/(K·mol of atoms) at constant volume, and 14.8 at constant pressure."]}, "run_times": {"this_calculation": ["The learned potential PET-MAD, relaxation (2 atoms): 17 s on 4 vCPUs (AMD EPYC).", "The learned potential PET-MAD, relaxation, and quasi-harmonic phonons in supercells (2-atom unit cell): 42 s on 4 vCPUs (AMD EPYC).", "Together these used 3.9 vCPU-minutes."]}}